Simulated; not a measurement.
{"series": "Crystals in Fd-3m with 2 Cu, 8 S and 4 X in the primitive cell: Hall coefficients", "what_changes": "the element X, and at times its site or the structure's type", "about": "These values are gathered from the members' own records, and the series may have further members that aren't given here. A pair of members is compared in the methods that have both. The methods disagree on it if two put it in opposite orders, each by more than any stated margin, and it's otherwise too close to tell if one is within that margin. Signs are counted likewise. A percentage is null where the mean size is within the margin. Agreement between methods doesn't show that they're right.", "quantities": [{"quantity": "the mean weak-field Hall coefficient at 295 K, for equal mean free paths, in 1e-10 m³/C", "methods_and_checks": ["Plane-wave PAW DFT, on perfect crystals at zero pressure, some of which may really be disordered, or stable only at another pressure or temperature. The main method is r²SCAN. Every method takes the main one's 0 K lattice. The transport is semiclassical, and the scattering isn't calculated: all states are assumed to have equal paths. The mean is a third of the Hall tensor's trace, and is negative for electrons. Our Hall coefficients missed their lab check, which was fixed beforehand for equal paths. In 15 nonmagnetic compounds at room temperature, two of them silicides and none an aluminide, the main method's differed from the measured ones by a median 59%, with one sign wrong, and 5 of 14 elements' signs were wrong too. For equal times the compounds' differed by 57%, with no sign wrong. With the phonons' own scattering they differed by 39%, with no sign wrong, in the 14 that gave a value. Most of the measurements are of films or were read off figures, and three doubtful ones were left out. Other studies of three of our worst misses, which we looked for only afterwards, differ from those used by up to tenfold and lie nearer to ours, so these figures may overstate our errors up to twofold."], "members": [{"member": "CuCo2S4 (Fd-3m)", "note": "In HSE06 the program warned of a possible lower state, with a gap or unpaired spins, though true metals can get that warning too. None was searched for.", "r²SCAN": 4.92, "PBEsol": 1.93, "LAK": 6.04, "HSE06": 6.82}, {"member": "CuZr2S4 (Fd-3m)", "note": "In HSE06 the program warned of a possible lower state, with a gap or unpaired spins, though true metals can get that warning too. None was searched for.", "r²SCAN": -8.18, "PBEsol": -8.15, "LAK": -8.2, "HSE06": -8.24, "r²SCAN with spin–orbit coupling": -8.19}, {"member": "CuRh2S4 (Fd-3m)", "note": "In HSE06 the program warned of a possible lower state, with a gap or unpaired spins, though true metals can get that warning too. None was searched for. The mean Hall coefficient's sign depends on the scattering: r²SCAN's for equal paths is the opposite of that for equal times, and so may be wrong. In r²SCAN its bands' parts of the mean Hall coefficient for equal paths nearly cancel, so unequal scattering could change even its sign.", "r²SCAN": 0.815, "PBEsol": 1.33, "LAK": -0.19, "HSE06": -3.08, "r²SCAN with spin–orbit coupling": -0.172}, {"member": "CuIr2S4 (Fd-3m)", "note": "In HSE06 the program warned of a possible lower state, with a gap or unpaired spins, though true metals can get that warning too. None was searched for. The mean Hall coefficient's sign depends on the scattering: r²SCAN's for equal paths is the opposite of that for equal times, and so may be wrong.", "r²SCAN": 2.59, "PBEsol": 2.95, "LAK": 3.28, "HSE06": 1.26, "r²SCAN with spin–orbit coupling": 2.2}], "agreement": {"margin": 0.05, "all methods": {"on_each_member's_sign": {"agree": 3, "disagree": 1}, "on_each_pair's_order": {"agree": 5, "disagree": 1}}, "PBEsol against r²SCAN": {"on_each_member's_sign": {"agree": 4, "disagree": 0}, "on_each_pair's_order": {"agree": 5, "disagree": 1}, "mean_difference": -0.521, "mean_absolute_difference_as_percent_of_the_mean_size": 23.6, "mean_absolute_difference_in_changes_between_members_as_percent_of_their_mean_size": 26.4}, "LAK against r²SCAN": {"on_each_member's_sign": {"agree": 3, "disagree": 1}, "on_each_pair's_order": {"agree": 6, "disagree": 0}, "mean_difference": 0.196, "mean_absolute_difference_as_percent_of_the_mean_size": 17.2, "mean_absolute_difference_in_changes_between_members_as_percent_of_their_mean_size": 17.2}, "HSE06 against r²SCAN": {"on_each_member's_sign": {"agree": 3, "disagree": 1}, "on_each_pair's_order": {"agree": 6, "disagree": 0}, "mean_difference": -0.846, "mean_absolute_difference_as_percent_of_the_mean_size": 43.5, "mean_absolute_difference_in_changes_between_members_as_percent_of_their_mean_size": 45.4}, "r²SCAN with spin–orbit coupling against r²SCAN": {"on_each_member's_sign": {"agree": 2, "disagree": 1}, "on_each_pair's_order": {"agree": 3, "disagree": 0}, "mean_difference": -0.462, "mean_absolute_difference_as_percent_of_the_mean_size": 12.0, "mean_absolute_difference_in_changes_between_members_as_percent_of_their_mean_size": 9.1}}}, {"quantity": "the mean weak-field Hall coefficient at 295 K, for equal relaxation times, in 1e-10 m³/C", "methods_and_checks": ["Plane-wave PAW DFT, on perfect crystals at zero pressure, some of which may really be disordered, or stable only at another pressure or temperature. The main method is r²SCAN. Every method takes the main one's 0 K lattice. The transport is semiclassical, and the scattering isn't calculated: all states are assumed to have equal times. The mean is a third of the Hall tensor's trace, and is negative for electrons. Our Hall coefficients missed their lab check, which was fixed beforehand for equal paths. In 15 nonmagnetic compounds at room temperature, two of them silicides and none an aluminide, the main method's differed from the measured ones by a median 59%, with one sign wrong, and 5 of 14 elements' signs were wrong too. For equal times the compounds' differed by 57%, with no sign wrong. With the phonons' own scattering they differed by 39%, with no sign wrong, in the 14 that gave a value. Most of the measurements are of films or were read off figures, and three doubtful ones were left out. Other studies of three of our worst misses, which we looked for only afterwards, differ from those used by up to tenfold and lie nearer to ours, so these figures may overstate our errors up to twofold."], "members": [{"member": "CuCo2S4 (Fd-3m)", "note": "In HSE06 the program warned of a possible lower state, with a gap or unpaired spins, though true metals can get that warning too. None was searched for.", "r²SCAN": 4.91, "PBEsol": 2.39, "LAK": 6.19, "HSE06": 8.03}, {"member": "CuZr2S4 (Fd-3m)", "note": "In HSE06 the program warned of a possible lower state, with a gap or unpaired spins, though true metals can get that warning too. None was searched for.", "r²SCAN": -6.47, "PBEsol": -6.31, "LAK": -6.56, "HSE06": -6.37, "r²SCAN with spin–orbit coupling": -6.47}, {"member": "CuRh2S4 (Fd-3m)", "note": "In HSE06 the program warned of a possible lower state, with a gap or unpaired spins, though true metals can get that warning too. None was searched for. The mean Hall coefficient's sign depends on the scattering: r²SCAN's for equal paths is the opposite of that for equal times, and so may be wrong. In r²SCAN its bands' parts of the mean Hall coefficient for equal paths nearly cancel, so unequal scattering could change even its sign.", "r²SCAN": -1.29, "PBEsol": -1.24, "LAK": -1.44, "HSE06": -1.85, "r²SCAN with spin–orbit coupling": -6.23}, {"member": "CuIr2S4 (Fd-3m)", "note": "In HSE06 the program warned of a possible lower state, with a gap or unpaired spins, though true metals can get that warning too. None was searched for. The mean Hall coefficient's sign depends on the scattering: r²SCAN's for equal paths is the opposite of that for equal times, and so may be wrong.", "r²SCAN": -0.57, "PBEsol": -0.224, "LAK": -0.424, "HSE06": -1.14, "r²SCAN with spin–orbit coupling": -2.43}], "agreement": {"margin": 0.05, "all methods": {"on_each_member's_sign": {"agree": 4, "disagree": 0}, "on_each_pair's_order": {"agree": 6, "disagree": 0}}, "PBEsol against r²SCAN": {"on_each_member's_sign": {"agree": 4, "disagree": 0}, "on_each_pair's_order": {"agree": 6, "disagree": 0}, "mean_difference": -0.491, "mean_absolute_difference_as_percent_of_the_mean_size": 23.2, "mean_absolute_difference_in_changes_between_members_as_percent_of_their_mean_size": 25.0}, "LAK against r²SCAN": {"on_each_member's_sign": {"agree": 4, "disagree": 0}, "on_each_pair's_order": {"agree": 6, "disagree": 0}, "mean_difference": 0.297, "mean_absolute_difference_as_percent_of_the_mean_size": 12.6, "mean_absolute_difference_in_changes_between_members_as_percent_of_their_mean_size": 13.0}, "HSE06 against r²SCAN": {"on_each_member's_sign": {"agree": 4, "disagree": 0}, "on_each_pair's_order": {"agree": 6, "disagree": 0}, "mean_difference": 0.522, "mean_absolute_difference_as_percent_of_the_mean_size": 32.9, "mean_absolute_difference_in_changes_between_members_as_percent_of_their_mean_size": 33.6}, "r²SCAN with spin–orbit coupling against r²SCAN": {"on_each_member's_sign": {"agree": 3, "disagree": 0}, "on_each_pair's_order": {"agree": 3, "disagree": 0}, "mean_difference": -2.27, "mean_absolute_difference_as_percent_of_the_mean_size": 81.6, "mean_absolute_difference_in_changes_between_members_as_percent_of_their_mean_size": 83.7}}}, {"quantity": "the transverse magnetoresistance at 295 K, in 10 T and for a path of 10 nm, in %", "methods_and_checks": ["Plane-wave PAW DFT, on perfect crystals at zero pressure, some of which may really be disordered, or stable only at another pressure or temperature. The main method is r²SCAN. Every method takes the main one's 0 K lattice. The transport is semiclassical, and the scattering isn't calculated: all states are assumed to have equal paths. It's a mean over three axes at right angles, and has no lab check."], "members": [{"member": "CuCo2S4 (Fd-3m)", "note": "In HSE06 the program warned of a possible lower state, with a gap or unpaired spins, though true metals can get that warning too. None was searched for.", "r²SCAN": 0.59, "PBEsol": 1.2, "LAK": 0.29, "HSE06": 0.046}, {"member": "CuZr2S4 (Fd-3m)", "note": "In HSE06 the program warned of a possible lower state, with a gap or unpaired spins, though true metals can get that warning too. None was searched for.", "r²SCAN": 0.5, "PBEsol": 0.48, "LAK": 0.52, "HSE06": 0.53, "r²SCAN with spin–orbit coupling": 0.49}, {"member": "CuRh2S4 (Fd-3m)", "note": "In HSE06 the program warned of a possible lower state, with a gap or unpaired spins, though true metals can get that warning too. None was searched for.", "r²SCAN": 2.5, "PBEsol": 2.1, "LAK": 2.9, "HSE06": 2.4, "r²SCAN with spin–orbit coupling": 2.2}, {"member": "CuIr2S4 (Fd-3m)", "note": "In HSE06 the program warned of a possible lower state, with a gap or unpaired spins, though true metals can get that warning too. None was searched for.", "r²SCAN": 1.3, "PBEsol": 1.2, "LAK": 1.3, "HSE06": 1.3, "r²SCAN with spin–orbit coupling": 0.87}], "agreement": {"margin": 0.01, "all methods": {"on_each_member's_sign": {"agree": 4, "disagree": 0}, "on_each_pair's_order": {"agree": 4, "disagree": 1, "too_close_to_tell": 1}}, "PBEsol against r²SCAN": {"on_each_member's_sign": {"agree": 4, "disagree": 0}, "on_each_pair's_order": {"agree": 5, "disagree": 0, "too_close_to_tell": 1}, "mean_difference": 0.0225, "mean_absolute_difference_as_percent_of_the_mean_size": 23.1, "mean_absolute_difference_in_changes_between_members_as_percent_of_their_mean_size": 46.3}, "LAK against r²SCAN": {"on_each_member's_sign": {"agree": 4, "disagree": 0}, "on_each_pair's_order": {"agree": 5, "disagree": 1}, "mean_difference": 0.03, "mean_absolute_difference_as_percent_of_the_mean_size": 14.7, "mean_absolute_difference_in_changes_between_members_as_percent_of_their_mean_size": 31.6}, "HSE06 against r²SCAN": {"on_each_member's_sign": {"agree": 4, "disagree": 0}, "on_each_pair's_order": {"agree": 5, "disagree": 1}, "mean_difference": -0.153, "mean_absolute_difference_as_percent_of_the_mean_size": 13.8, "mean_absolute_difference_in_changes_between_members_as_percent_of_their_mean_size": 27.2}, "r²SCAN with spin–orbit coupling against r²SCAN": {"on_each_member's_sign": {"agree": 3, "disagree": 0}, "on_each_pair's_order": {"agree": 3, "disagree": 0}, "mean_difference": -0.247, "mean_absolute_difference_as_percent_of_the_mean_size": 17.2, "mean_absolute_difference_in_changes_between_members_as_percent_of_their_mean_size": 21.0}}}]}